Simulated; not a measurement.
{"formula": "AgBi2F8", "space_group": "C2/m", "property": "effective masses", "method": {"name": "r²SCAN without spin–orbit coupling or phonons, as the bare bands' conductivity masses, averaged over each edge's carriers at 300 K", "program": "The DFT code and BoltzTraP2 26.3.1"}, "notes": ["A carrier's mass is the harmonic mean over directions.", "The distance to the next band is the least at one k-point, among the states within 0.1 eV of the edge.", "The moments are held in their order, which a real crystal may have lost at 300 K. Another order, even of nearly the same energy, can halve or double a heavy mass.", "Values are capped at 50 mₑ. A heavier mass is only rough, and the interpolation's noise can make it far too light.", "The remaining notes are on the crystal's structure and ground state.", "r²SCAN can choose the wrong magnetic order, or give one to a crystal that really has none."], "caution": "Some of these results are doubtful; see the notes after them.", "values": {"electron_mass_mₑ": 43, "electron_masses_by_direction_mₑ": {"at 3° from the normal to the bc plane": 22, "at 3° from c": "over 50", "along b": "over 50"}, "electron_density_of_states_mass_mₑ": 20, "effective_density_of_conduction_states_at_300_K_per_cm3": 2.3e+21, "distance_to_the_next_conduction_band_of_its_spin_eV": 3.67, "hole_mass_mₑ": 3.9, "hole_masses_by_direction_mₑ": {"at 11° from [101]": 2.3, "along b": 4.0, "at 15° from [10−1]": 12}, "hole_density_of_states_mass_mₑ": 7.3, "effective_density_of_valence_states_at_300_K_per_cm3": 5e+20, "distance_to_the_next_valence_band_of_its_spin_eV": 0.05}, "structure": {"cell": {"a": 7.076, "b": 10.214, "c": 4.457, "beta": 108.05}, "sites": [["Ag", "2a", 0, 0, 0], ["Bi", "4h", 0, 0.308, 0.5], ["F", "4g", 0, 0.2183, 0], ["F", "4i", 0.3151, 0, 0.1731], ["F", "8j", 0.1977, 0.1392, 0.6066]], "relaxed_in": "r²SCAN", "starting_structure": "a calculated one from the Alexandria database"}, "ground_state": {"method": "r²SCAN", "program": "dft", "energy_above_hull_meV_per_atom": 80, "magnetic_order": "antiferromagnetic"}, "notes_on_the_results": {"notes": ["Electrons: 22.0 mₑ at 3° from the normal to the bc plane, 54 at 3° from c and 160 along b, with a harmonic mean of 42.6. Their density-of-states mass, with all bands and valleys, is 20.5 mₑ. At the edge's own wavevector, the next band of its spin lies 4.20 eV higher. Among the states within 0.1 eV of the edge, that vertical distance falls to about 3.67 eV.", "The gap of these bands, 0.99 eV, is well under HSE06's, 2.14, so their edges may be other states than the real ones, or have other shapes.", "The magnetic cell is twice as large as the crystal's primitive cell. That folds the bands, so the next band can be the same one, brought from another wavevector.", "The remaining notes are on the crystal's structure and ground state.", "Without a U, the gap in r²SCAN of a compound with moments on an open d shell can be several times too narrow."], "on_the_method": {"known_error": "We have no test on magnets or on bands as narrow as its electrons' and holes', whose masses depend strongly on the functional, and whose real carriers often hop as small polarons."}}, "run_times": {"this_property": ["r²SCAN single point with band energies, 7 runs (22 atoms, 135 k-points, spin-polarised): from 15 s (bands at 10 k-points) to 79 s (bands at 320 k-points) on 16 vCPUs (AMD EPYC), summing to 5.3 min.", "BoltzTraP2, band interpolation and Boltzmann transport (22 atoms, 10 bands, 593 irreducible k-points): 26 s on 4 vCPUs (AMD EPYC).", "Together these used 87 vCPU-minutes."]}}